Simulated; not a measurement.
{"formula": "Li2SrCu2As2", "space_group": "R-3m", "property": "band gap", "method": {"name": "HSE06, without phonons or spin–orbit coupling", "program": "dft", "known_error": "In our tests HSE06 closed several narrow gaps, of up to 0.3 eV, and an optical one of 0.75 eV. A zero can also be false where the real crystal has a lower symmetry."}, "structure": {"cell": {"a": 4.196, "c": 24.507}, "sites": [["Li", "6c", 0, 0, 0.1382], ["Sr", "3a", 0, 0, 0], ["Cu", "6c", 0, 0, 0.4279], ["As", "6c", 0, 0, 0.2461]], "relaxed_in": "r²SCAN", "starting_structure": "a guess, made by putting other elements into another crystal's structure, and relaxing or resizing it with learned potentials"}, "values": {"band_gap_eV": 0.0}, "ground_state": {"method": "r²SCAN", "program": "dft", "energy_above_hull_meV_per_atom": 0, "band_gap_eV": 0.0, "magnetic_order": "none"}, "notes_on_the_results": {"notes": ["The bands touch, cross or nearly do, so any gap is under 0.05 eV.", "The band edges aren't followed once the gap has closed, so how far the bands overlap or have crossed is unknown."]}, "run_times": {"this_property": ["HSE06 single point with band energies (7 atoms, 196 k-points, bands at 2 k-points): 34 s on 16 vCPUs (AMD EPYC)."]}}